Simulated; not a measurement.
{"material": "amorphous SiO₂/largely crystalline HfO₂ with an oxide layer of 50% Al and 50% Zr", "family": "dipole layers between amorphous silica and largely crystalline hafnia", "design": {"dopant": "Al", "codopant": "Zr", "share": 50}, "added_cations_1e14_per_cm2": {"Al": 3.63, "Zr": 3.63}, "method": "Learned potentials made this structure. NEP89 quenched the two films, and PET-MAD relaxed them, and then, with every mass set to 25 u, melted the middle of the stack at 5000 K, held it at 3200 K for 4.5 ps, cooled it to 1400 K in 9 ps and then to 100 K, and relaxed it. r²SCAN at 500 eV (PAW, Γ point, dipole correction) then relaxed it for up to 12 steps, towards 0.12 eV/Å. Atoms tagged 0 stayed where the potentials put them, and those tagged 2 moved as one body. The undoped stacks' and crystalline oxides' values were calculated beforehand in the DFT code, with the same PAW files. A threshold shift is the vacuum step of a blank, which is the same stack with a layer of HfO₂, less this stack's.", "check_against_measurements": "This method missed its check: for six elements, differences between mean shifts were 0.32 V off, where 0.25 was allowed and predicting no change gives 0.44. That supports a large change's direction, and not its size. The other quantities are unchecked. Measured with Al alone, in other stacks: +40 mV for each 10¹⁴/cm² (Suarez-Segovia et al., IEEE Electron Device Letters), and +0.12 V for 0.56 nm of its oxide (Zheng et al., IEEE Transactions on Electron Devices, 2022). No measured shift was compared for Zr.", "limits": "There is no silicon channel, gate metal or fixed charge, and the layer was put at the interface by hand. The potentials have no explicit long-range electrostatics. PET-MAD's energies favour large dipoles more than r²SCAN's do, so it probably exaggerates differences between layers. The slab's free faces can set its gap. The melt's height is fixed by an assumed volume for each oxide, which the added thickness mostly repeats.", "note": "This is one small glass. Its step scatters from glass to glass by 0.6 to 1.2 V, depending on the layer, so only the mean of many is a prediction. A state's shares are as the DFT code divides it among the atoms, and another division would give other shares.", "zero_of_the_shifts": "The blank only adds HfO₂ to HfO₂, which should shift nothing, yet its vacuum step lies 0.26 ± 0.05 V from that of the stack with no layer, for an unknown cause. So the zero of these shifts is unsure by about that much, and those from the blank were mostly more negative than the measured ones.", "threshold_shift_of_all_cells_V": {"mean": 0.092, "standard_error": 0.076, "cells": 128, "mean_from_the_stack_with_no_layer": 0.357}, "r2SCAN": {"vacuum_step_hafnia_less_silica_eV": -1.041, "slab_gap_eV": 3.864, "highest_filled_state_shares": {"O": 0.96, "Si": 0.0, "Hf": 0.04, "Al": 0.0, "Zr": 0.0}, "lowest_empty_state_shares": {"O": 0.32, "Si": 0.01, "Hf": 0.09, "Al": 0.01, "Zr": 0.57}, "threshold_shift_V": -0.817, "largest_force_left_eV_per_angstrom": 0.113, "dopants": {"Al": {"effective_coordination_number": 4.84, "oxygen_bond_angstrom": 1.828, "share_of_its_oxygens_on_Si": 0.47, "share_of_its_oxygens_on_Hf": 0.47}, "Zr": {"effective_coordination_number": 5.28, "oxygen_bond_angstrom": 2.08, "share_of_its_oxygens_on_Si": 0.24, "share_of_its_oxygens_on_Hf": 0.71}}, "Si_O_Si_bridges": 42, "oxygens_on_one_Si": 12, "O_O_bonds": 0}, "structure_from_the_learned_potentials": {"cell_angstrom": [10.5, 10.5, 29.0], "elements": "O O Si O Si O O O O O Si Si O O O O O O O Si O O Si O O O O O Si O O O O Si O Si O Si O O Si O O O Si O O O Si O Si Si Si Si Si O O O O O O O O O Si Si Si Si O Si O Si Hf O O O Hf Hf O O O O O O Hf Hf O O O O O O O O O O O O O O O Hf Hf O O Hf Hf O O Hf Hf O O O Hf O O Hf Hf Hf O Hf O O O O O Hf O O Hf Hf O Hf O O O O Hf Hf O O Hf Hf O O Al Zr O O O O Al O O O O Zr O Zr O Zr Al O O Al", "tags": "0001001101111000001110110011010100000101011001001011111111001111100000001122122121212221211112212222221121111222212211221121211222112111121211121111111111111111111111", "positions_angstrom": [[3.497, 2.172, 6.425], [4.709, 10.22, 8.752], [0.591, 2.062, 8.787], [7.434, 2.525, 9.512], [2.102, 1.363, 6.435], [1.678, 7.81, 5.327], [0.759, 1.919, 10.37], [0.355, 4.071, 11.703], [9.574, 1.588, 8.443], [8.627, 0.243, 10.518], [6.907, 3.988, 9.905], [9.484, 5.023, 11.616], [5.49, 3.76, 10.679], [1.025, 2.388, 5.769], [9.637, 4.157, 6.518], [4.038, 8.484, 5.979], [7.383, 0.137, 8.394], [5.687, 0.768, 6.585], [3.716, 9.112, 10.609], [2.185, 6.654, 14.537], [9.854, 6.3, 10.686], [10.448, 8.305, 9.06], [4.393, 2.641, 10.222], [8.07, 4.523, 10.92], [1.365, 6.654, 7.707], [8.922, 6.267, 8.138], [8.045, 8.085, 9.887], [2.199, 7.382, 9.934], [2.509, 8.99, 6.085], [9.487, 10.209, 14.264], [2.26, 10.498, 5.56], [2.929, 3.26, 10.693], [4.19, 7.248, 8.356], [8.236, 1.189, 9.262], [9.948, 6.637, 5.792], [6.011, 10.142, 7.726], [7.526, 5.428, 6.098], [3.791, 7.612, 9.964], [5.747, 3.474, 6.5], [5.966, 1.257, 15.557], [4.978, 2.168, 7.039], [9.04, 5.33, 13.199], [1.659, 9.98, 14.101], [4.911, 2.234, 8.682], [9.001, 5.64, 6.646], [3.041, 7.741, 15.41], [5.216, 6.1, 6.46], [1.629, 1.094, 7.983], [1.882, 1.159, 14.17], [0.963, 3.523, 8.146], [4.372, 7.211, 12.785], [9.314, 7.194, 9.423], [4.816, 10.24, 10.368], [1.493, 2.879, 11.439], [7.82, 9.367, 10.857], [5.668, 6.746, 13.708], [1.519, 5.434, 15.418], [1.801, 2.01, 12.782], [6.573, 4.87, 8.552], [2.074, 9.091, 7.638], [8.282, 8.93, 12.341], [4.489, 1.197, 10.979], [7.478, 0.914, 13.046], [8.1, 2.917, 18.861], [7.987, 9.98, 13.552], [6.244, 4.941, 6.945], [4.938, 7.596, 6.987], [1.471, 7.997, 8.633], [6.199, 8.6, 7.26], [1.042, 6.544, 6.108], [1.518, 5.007, 5.825], [0.704, 3.779, 6.544], [9.724, 7.23, 19.871], [3.064, 0.422, 17.793], [6.371, 6.422, 21.858], [9.871, 3.899, 21.668], [6.459, 1.49, 19.422], [8.121, 5.306, 22.15], [8.116, 9.185, 23.604], [1.074, 6.432, 20.113], [6.371, 3.897, 21.666], [4.605, 7.076, 17.844], [2.87, 6.421, 21.86], [8.217, 10.375, 16.765], [4.62, 5.307, 22.15], [1.119, 0.059, 22.136], [8.124, 6.746, 23.67], [8.238, 5.671, 20.058], [9.87, 1.178, 21.85], [5.902, 0.239, 17.865], [6.766, 8.226, 16.787], [10.366, 1.322, 17.834], [4.812, 0.347, 20.034], [4.618, 9.186, 23.608], [4.62, 6.746, 23.673], [7.795, 8.072, 19.192], [6.368, 9.15, 21.654], [4.618, 3.932, 23.619], [9.87, 6.424, 21.848], [4.618, 1.491, 23.665], [9.871, 9.152, 21.652], [6.371, 7.896, 23.24], [4.638, 4.696, 17.826], [4.743, 8.026, 20.042], [2.87, 9.147, 21.654], [1.395, 4.12, 17.25], [9.866, 2.027, 19.682], [0.248, 3.725, 18.864], [0.902, 0.618, 20.014], [1.119, 5.307, 22.149], [9.871, 7.894, 23.235], [1.121, 3.933, 23.621], [1.12, 1.49, 23.667], [5.175, 5.322, 15.887], [2.87, 7.896, 23.241], [2.869, 1.173, 21.848], [6.923, 9.381, 14.572], [1.159, 10.161, 18.271], [9.87, 2.64, 23.248], [6.37, 2.639, 23.246], [9.584, 6.47, 17.971], [9.643, 1.115, 15.936], [8.119, 3.932, 23.622], [9.389, 7.717, 15.473], [2.868, 3.897, 21.665], [4.592, 5.421, 19.912], [8.192, 0.68, 20.012], [4.618, 0.057, 22.134], [1.115, 6.745, 23.67], [6.37, 1.174, 21.852], [8.555, 4.698, 17.945], [4.396, 9.471, 18.646], [8.12, 1.49, 23.668], [2.984, 6.837, 19.606], [2.644, 5.402, 18.136], [5.3, 2.799, 18.2], [3.405, 0.948, 14.765], [1.119, 9.185, 23.607], [5.145, 7.433, 15.988], [8.12, 0.06, 22.135], [6.604, 5.338, 18.158], [3.136, 6.229, 13.297], [6.356, 6.769, 19.614], [2.87, 2.639, 23.244], [3.208, 3.273, 16.794], [4.13, 8.736, 13.242], [0.195, 8.954, 14.752], [6.653, 5.105, 14.379], [8.388, 2.394, 15.257], [6.187, 3.416, 13.733], [4.62, 9.494, 16.081], [0.328, 9.624, 16.427], [3.416, 9.52, 14.644], [2.502, 8.616, 18.724], [10.047, 4.29, 16.45], [4.57, 6.847, 11.188], [7.97, 5.38, 15.84], [8.799, 8.507, 17.287], [6.236, 9.681, 10.864], [9.87, 5.82, 15.037], [0.812, 7.382, 14.043], [4.313, 1.555, 16.675], [6.975, 1.982, 14.302], [0.931, 1.859, 15.251], [10.193, 8.876, 18.825], [6.505, 10.08, 16.164]]}, "structure_after_r2SCAN": {"cell_angstrom": [10.5, 10.5, 29.0], "elements": "O O Si O Si O O O O O Si Si O O O O O O O Si O O Si O O O O O Si O O O O Si O Si O Si O O Si O O O Si O O O Si O Si Si Si Si Si O O O O O O O O O Si Si Si Si O Si O Si Hf O O O Hf Hf O O O O O O Hf Hf O O O O O O O O O O O O O O O Hf Hf O O Hf Hf O O Hf Hf O O O Hf O O Hf Hf Hf O Hf O O O O O Hf O O Hf Hf O Hf O O O O Hf Hf O O Hf Hf O O Al Zr O O O O Al O O O O Zr O Zr O Zr Al O O Al", "tags": "0001001101111000001110110011010100000101011001001011111111001111100000001122122121212221211112212222221121111222212211221121211222112111121211121111111111111111111111", "positions_angstrom": [[3.497, 2.172, 6.425], [4.709, 10.22, 8.752], [0.591, 2.062, 8.787], [7.444, 2.527, 9.531], [2.102, 1.363, 6.435], [1.678, 7.81, 5.327], [0.776, 1.935, 10.366], [0.386, 4.126, 11.628], [9.574, 1.588, 8.443], [8.631, 0.227, 10.502], [6.923, 3.998, 9.904], [9.518, 5.067, 11.569], [5.507, 3.772, 10.674], [1.025, 2.388, 5.769], [9.637, 4.157, 6.518], [4.038, 8.484, 5.979], [7.383, 0.137, 8.394], [5.687, 0.768, 6.585], [3.672, 9.157, 10.607], [2.375, 6.838, 14.443], [9.866, 6.343, 10.652], [10.448, 8.305, 9.06], [4.405, 2.67, 10.2], [8.093, 4.55, 10.904], [1.365, 6.654, 7.707], [8.922, 6.267, 8.138], [8.014, 8.093, 9.835], [2.209, 7.387, 9.932], [2.509, 8.99, 6.085], [9.601, 10.305, 14.072], [2.26, 10.498, 5.56], [2.941, 3.327, 10.572], [4.19, 7.248, 8.356], [8.236, 1.189, 9.262], [9.948, 6.637, 5.792], [6.011, 10.142, 7.726], [7.526, 5.428, 6.098], [3.795, 7.658, 9.939], [5.747, 3.474, 6.5], [6.177, 1.389, 15.369], [4.978, 2.168, 7.039], [9.112, 5.424, 13.139], [1.842, 10.119, 13.964], [4.911, 2.234, 8.682], [9.001, 5.64, 6.646], [3.226, 7.942, 15.285], [5.216, 6.1, 6.46], [1.629, 1.094, 7.983], [2.085, 1.283, 14.054], [0.963, 3.523, 8.146], [4.586, 7.324, 12.683], [9.301, 7.217, 9.399], [4.801, 10.264, 10.371], [1.534, 2.955, 11.357], [7.802, 9.36, 10.826], [5.93, 6.847, 13.494], [1.715, 5.633, 15.337], [1.939, 2.14, 12.689], [6.573, 4.87, 8.552], [2.074, 9.091, 7.638], [8.28, 8.882, 12.293], [4.48, 1.23, 10.97], [7.48, 0.845, 12.941], [8.303, 3.088, 18.649], [8.068, 9.962, 13.491], [6.244, 4.941, 6.945], [4.938, 7.596, 6.987], [1.471, 7.997, 8.633], [6.199, 8.6, 7.26], [1.042, 6.544, 6.108], [1.518, 5.007, 5.825], [0.704, 3.779, 6.544], [10.03, 7.379, 19.64], [3.268, 0.7, 17.589], [6.636, 6.567, 21.609], [10.136, 4.044, 21.419], [6.683, 1.739, 19.257], [8.385, 5.451, 21.901], [8.381, 9.33, 23.355], [1.367, 6.609, 19.882], [6.636, 4.042, 21.418], [4.648, 7.111, 17.503], [3.135, 6.566, 21.611], [8.411, 10.56, 16.59], [4.885, 5.452, 21.901], [1.384, 0.204, 21.887], [8.388, 6.892, 23.421], [8.534, 5.803, 19.808], [10.134, 1.323, 21.601], [6.128, 0.518, 17.692], [6.858, 8.443, 16.923], [10.565, 1.508, 17.626], [5.022, 0.56, 19.818], [4.883, 9.331, 23.359], [4.885, 6.891, 23.424], [8.156, 8.249, 19.108], [6.632, 9.294, 21.406], [4.883, 4.077, 23.37], [10.135, 6.569, 21.599], [4.883, 1.636, 23.416], [10.135, 9.297, 21.404], [6.636, 8.041, 22.992], [4.848, 4.913, 17.573], [5.049, 8.229, 19.67], [3.135, 9.292, 21.405], [1.607, 4.225, 17.052], [10.087, 2.194, 19.475], [0.431, 3.902, 18.667], [1.161, 0.802, 19.778], [1.384, 5.452, 21.9], [10.135, 8.039, 22.986], [1.386, 4.078, 23.372], [1.384, 1.635, 23.418], [5.461, 5.493, 15.655], [3.135, 8.04, 22.992], [3.134, 1.318, 21.6], [7.075, 9.338, 14.59], [1.4, 10.357, 18.041], [10.135, 2.785, 22.999], [6.634, 2.784, 22.998], [9.831, 6.652, 17.7], [9.824, 1.273, 15.737], [8.384, 4.077, 23.374], [9.534, 7.909, 15.321], [3.133, 4.042, 21.416], [4.871, 5.645, 19.698], [8.418, 0.865, 19.786], [4.883, 0.202, 21.886], [1.38, 6.89, 23.422], [6.634, 1.319, 21.603], [8.774, 4.871, 17.777], [4.623, 9.721, 18.397], [8.384, 1.635, 23.42], [3.255, 7.015, 19.324], [2.834, 5.45, 18.022], [5.517, 3.021, 18.003], [3.618, 1.077, 14.596], [1.383, 9.33, 23.358], [5.412, 7.612, 15.782], [8.384, 0.205, 21.886], [6.836, 5.562, 17.954], [3.341, 6.377, 13.229], [6.645, 6.976, 19.393], [3.135, 2.784, 22.996], [3.462, 3.498, 16.498], [4.401, 8.848, 13.185], [0.349, 9.101, 14.586], [6.922, 5.208, 14.164], [8.603, 2.52, 14.928], [6.381, 3.532, 13.524], [4.807, 9.669, 15.998], [0.495, 9.823, 16.225], [3.615, 9.672, 14.538], [2.752, 8.828, 18.484], [10.245, 4.398, 16.262], [4.695, 6.935, 11.088], [8.178, 5.538, 15.697], [9.005, 8.702, 17.163], [6.221, 9.69, 10.846], [10.053, 6.0, 14.96], [0.992, 7.529, 13.916], [4.548, 1.797, 16.493], [7.138, 2.082, 14.081], [1.158, 1.995, 15.149], [10.476, 9.04, 18.604], [6.686, 10.263, 16.089]]}, "run_times": ["melt and quench of 2 cells with the learned potential PET-MAD, 64 runs (166 atoms): 2,160 to 4,729 s each on 4 vCPUs (Intel Xeon).", "r²SCAN relaxation, 128 runs (166 atoms): 83 to 837 s each on 16 vCPUs (AMD EPYC, Intel Xeon).", "HSE06 single point, 4 runs (166 atoms): 379 to 714 s each on 16 vCPUs (AMD EPYC, Intel Xeon)."]}